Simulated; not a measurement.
{"formula": "TbGa3", "space_group": "P6_3/mmc", "property": "optical response and colour of a metal", "method": {"name": "r²SCAN", "program": "our DFT code", "known_error": "In our tests on 21 metals, its reflectance near 633 nm missed the measured one by 4 percentage points in the median, but by 19 to 28 in copper, TiN and AuAl₂, and in an earlier test by 38 in VN."}, "notes": ["The spectrum is that of independent particles, without local fields or spin–orbit coupling. The free electrons' damping isn't calculated, but taken as 0.1 eV. The transitions between bands are smeared by 0.1 eV, and their lifetimes, which would smooth peaks and dips, are left out.", "A reflectance is a flat surface's at normal incidence, and the colour is that of its mirror reflection in daylight. They and ε are means over polarisations. The film is free-standing and has that mean ε, and the sunlight is AM1.5G. The sphere is far smaller than the wavelength, and a value for a range is a mean over photon energy.", "The 4f electrons of Tb are held in the core, so every transition from or to them is missing.", "The lowest plasmon is taken as the first energy at which ε₁ rises through zero with an ε₂ under 2, or under 5 if that zero is sharp. The strongest peak of energy loss can lie far higher. Over 8 eV ε₁ often grazes zero, so the plasmon can be many eV wide, and another zero could have counted. Its energy hasn't been tested against measurement.", "The remaining notes are on the crystal's structure and ground state.", "Tb is calculated as trivalent, with its 4f electrons held in the core, so their moment and levels are left out. Its PAW file is pslibrary's, regenerated with an added f projector that was set by agreement with VASP."], "structure": {"cell": {"a": 6.286, "c": 4.478}, "sites": [["Tb", "2c", "1/3", "2/3", 0.25], ["Ga", "6h", 0.8552, 0.7104, 0.25]], "relaxed_in": "r²SCAN", "starting_structure": "a calculated one from the Materials Project"}, "values": {"unscreened_plasma_energy_of_free_electrons_eV": 4.56, "least_unscreened_plasma_energy_over_polarisations_eV": 3.53, "polarisation_of_plasmon_and_onset": "along c", "lowest_plasmon_eV": 14.3, "interband_onset_eV": null, "reflectance_percent": {"450 nm": 66, "550 nm": 67, "633 nm": 65, "650 nm": 65}, "permittivity_at_633_nm": {"ε1": -2.4, "ε2": 40}, "interband_ε2": {"0.5 eV": 59, "0.75 eV": 31, "1 eV": 33, "1.25 eV": 42, "1.5 eV": 41, "2 eV": 39, "3 eV": 19, "5 eV": 8.8}, "plasmonic_quality_−ε1/ε2_at_633_nm": 0.06, "colour_CIELAB": {"L*": 85, "a*": -1, "b*": 0, "C*": 1}, "sunlight_absorbed_by_an_opaque_piece_percent": 35, "daylight_through_a_10_nm_film_percent": 11, "width_of_hyperbolic_range_eV": 0.0, "absorption_of_a_small_sphere_in_water_um2_per_um3": {"400 to 700 nm": 9.2, "700 to 1350 nm": 3.0}, "mean_interband_ε2_from_800_to_2500_nm": 38}, "ground_state": {"method": "r²SCAN", "program": "our DFT code", "energy_above_hull_meV_per_atom": 0, "magnetic_order_without_4f_moments": "none"}, "notes_on_the_results": {"notes": ["The free electrons' plasma energy is 4.56 eV (3.5 across c and 6.1 along c). The plasmon is given for light polarised along c, where the crystal conducts best. That polarisation's ε₁ first rises through zero at 1.20 eV, but with an ε₂ of 29 that is too damped to count as a plasmon. The lowest zero that is sharp, or has little loss, is the plasmon at 14.30 eV.", "Up to 8 eV, the mean ε₂ of the transitions between bands has a local peak of 49 at 1.7 eV. For light polarised along c, the ε₂ of the transitions between bands is already over 1 at 0.3 eV, the lowest energy that is looked at, so no onset is given. A clear window, in which it stays under 1 just above the plasmon, is looked for only where the plasmon lies under 5 eV.", "At 633 nm, depending on the polarisation, it reflects 62% across c and 69% along c, a contrast of 7 points.", "The absorption of a small sphere of it in water has no strong, clear peak between 0.5 and 5 eV, but rises to 55 μm² per μm³ by 5 eV. The sphere's plasmon needs ε₁ near −3.5 and a small ε₂.", "From 0.55 eV to 1.19 eV, ε₁ is negative for one polarisation and positive for another, and that is the widest of several such stretches. But to count as hyperbolic it has to be larger in size than ε₂ in both, and no such range is 0.05 eV wide. Within that stretch it comes nearest at 0.91 eV, where ε is 26 + 33i across c and −25 + 32i along c."]}, "run_times": {"this_property": ["Our DFT code, r²SCAN single point with independent-particle optics (8 atoms, 490 k-points, 55 empty bands): 17 min on 4 vCPUs (AMD EPYC)."]}}